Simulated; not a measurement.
{"formula": "SrSn2Se4", "space_group": "Fdd2", "property": "relaxed structure and ground state", "method": {"name": "MS2", "program": "VASP 6.6.1", "in_general": "The crystal is relaxed with density functional theory in VASP, a plane-wave PAW code, using MS2, a meta-GGA functional, with spin. DFT starts from a learned potential's guess (PET-MAD or PET-OMat) where that lies near the starting structure, and from the starting structure too where the guess goes far. A few collinear magnetic orders are tried wherever a moment survives, and the relaxation keeps the starting symmetry unless such an order lowers it. All this is at 0 K, for perfectly ordered crystals, without zero-point energy, spin–orbit coupling, a Hubbard U or long-range dispersion forces. VASP gives the energies, forces and stresses, and our own optimiser moves the atoms and the cell, with the stress corrected for the finite cutoff. In our tests, runs on one structure settled in states up to 0.17 eV per atom apart, and volumes were up to 8% too small."}, "structure": {"cell": {"a": 21.16, "b": 21.311, "c": 15.006}, "sites": [["Sr", "8a", 0, 0, 0], ["Sr", "8a", 0, 0, 0.4786], ["Sr", "16b", 0.0031, 0.2461, 0.9912], ["Sn", "16b", 0.0599, 0.1261, 0.1969], ["Sn", "16b", 0.0868, 0.3778, 0.2672], ["Sn", "16b", 0.106, 0.3736, 0.7714], ["Sn", "16b", 0.1128, 0.1243, 0.7513], ["Se", "16b", 0.036, 0.3746, 0.5926], ["Se", "16b", 0.0253, 0.1219, 0.8689], ["Se", "16b", 0.0158, 0.1274, 0.3551], ["Se", "16b", 0.0285, 0.3759, 0.0767], ["Se", "16b", 0.1109, 0.223, 0.6532], ["Se", "16b", 0.1109, 0.0266, 0.651], ["Se", "16b", 0.1189, 0.2234, 0.1426], ["Se", "16b", 0.1196, 0.0292, 0.1424]], "relaxed_in": "MS2", "starting_structure": "a measured one from the Crystallography Open Database", "before_relaxation": {"space_group": "Fdd2", "cell": {"a": 21.892, "b": 21.893, "c": 13.547}, "sites": [["Sr", "8a", 0, 0, 0], ["Sr", "8a", 0, 0, 0.4948], ["Sr", "16b", 0.0018, 0.2473, 0.9958], ["Sn", "16b", 0.0683, 0.1254, 0.2067], ["Sn", "16b", 0.0741, 0.3748, 0.2785], ["Sn", "16b", 0.1127, 0.3761, 0.7489], ["Sn", "16b", 0.114, 0.1246, 0.7488], ["Se", "16b", 0.0317, 0.3755, 0.6107], ["Se", "16b", 0.0337, 0.1231, 0.8794], ["Se", "16b", 0.0359, 0.127, 0.3844], ["Se", "16b", 0.0369, 0.3743, 0.0979], ["Se", "16b", 0.1205, 0.2153, 0.6332], ["Se", "16b", 0.121, 0.0355, 0.6299], ["Se", "16b", 0.1222, 0.2156, 0.1301], ["Se", "16b", 0.1227, 0.034, 0.1329]]}}, "values": {"volume_Å3_per_atom": 30.21, "density_g_per_cm3": 5.03, "formation_energy_eV_per_atom": -0.88, "band_gap_eV": 1.46, "least_direct_gap_eV": 1.49, "magnetic_order": "none"}, "measured": ["The calculation began from the structure of COD 4000406 (Assoud et al., Chemistry of Materials, 2004, doi:10.1021/cm0499242)."], "notes_on_the_results": {"notes": ["Relaxed SrSn₂Se₄: space group Fdd2, 56 atoms in the primitive cell, 30.21 Å³ per atom, 5.03 g/cm³", "Neighbours: Sr1, Sr2 and Sr3 have 8 Se at 3.09 to 3.54 Å. Sn1 and Sn4 have 4 Se at 2.55 to 2.57 Å [SnSe₄ tetrahedron, angles 101 to 119°]. Sn2 and Sn3 have 4 Se at 2.82 to 3.11 Å [SnSe₄, with angles of 85 to 137°; more Se from 3.66 Å]. Se1, Se3, Se4, Se7 and Se8 have 2 Sn (1 at 2.55 to 2.56 and 1 at 2.87 to 3.11 Å) and 2 Sr at 3.09 to 3.41 Å. Se2 has 2 Sn at 2.56 and 2.82 Å (104° apart) and 2 Sr at 3.25 and 3.30 Å. Se5 and Se6 have 2 Sn (1 at 2.57 and 1 at 2.92 to 2.98 Å) and 2 Sr at 3.21 to 3.54 Å. The shortest Sn–Sn distance is 3.47 Å and Sr–Sn 3.94 Å.", "DFT ends in this structure both from the starting structure and from a learned potential's guess.", "Formation energy: −0.880 eV per atom, from fcc Sr (space group Fm-3m), white Sn (space group I4_1/amd; MS2 puts this form 101 meV per atom lower than grey Sn) and trigonal Se (space group P3_121).", "Magnetism: no moments survive from a start with parallel spins.", "Band gap (MS2): 1.46 eV, indirect, from a point near k = (0.33, 0, 0.3) to a point near k = (0, 0, 0.4). At their nearest, the two edges' k-points lie 0.11 Å⁻¹ apart. The least direct gap is 1.49 eV, at a point near k = (0.17, 0, 0.38). Here k is in the reciprocal axes of the conventional cell."]}, "run_times": {"this_calculation": ["The learned potential PET-MAD, first guess at the structure, which DFT may not use (56 atoms): 29 s on 4 vCPUs (AMD EPYC).", "VASP, MS2 single point, 3 runs (56 atoms): from 32 min (4 k-points, spin-polarised, light settings) to 41 min (16 k-points) on 16 vCPUs (AMD EPYC), summing to 1.8 h.", "The learned potential PET-OMat, finite-difference Hessian to precondition DFT's relaxation, 3 runs (56 atoms): 19 s each on 4 vCPUs (AMD EPYC), summing to 57 s.", "VASP, MS2 relaxation, 3 runs (56 atoms, 4 k-points): from 47 min (3 steps) to 4.4 h (25 steps) on 16 vCPUs (AMD EPYC), summing to 7.4 h.", "VASP, MS2 single point with band energies, unfinished (56 atoms, 2×2×2 k-mesh): 5.1 h on 16 vCPUs (AMD EPYC).", "VASP, MS2 single point with band energies (56 atoms, 16 k-points, bands at 86 k-points): 3.1 h on 32 vCPUs (AMD EPYC).", "Together these used 329 vCPU-hours."]}}